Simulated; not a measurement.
{"formula": "BaMnSnS4", "space_group": "Fdd2", "property": "relaxed structure and formation energy", "method": {"name": "r²SCAN+rVV10", "program": "dft"}, "notes": ["A learned potential took the relaxation's first steps, and DFT finished it. No distortion of lower symmetry was looked for, except any that an order of spins or orbitals brings, so the crystal may be unstable against one.", "The values with spin–orbit coupling rest on a further run, with no atom moved and the spins started along c. All the others leave it out.", "The hull is built from a list of measured and predicted phases of these elements, in the same method. Most of those were relaxed by a learned potential and then loosely by DFT, which in a few left the potential's cell as it was.", "In our tests the cohesive energies of 22 transition metals missed by 0.4 eV per atom on average, and a compound carries its elements' errors in proportion.", "A label such as Ba1 counts that element's sites, in the structure's order.", "Our list of phases has no other structure of this formula, so none was compared.", "Without a U, the gap in r²SCAN+rVV10 of a compound with moments on an open d shell can be several times too narrow.", "r²SCAN+rVV10 can choose the wrong magnetic order, or give one to a crystal that really has none."], "structure": {"cell": {"a": 21.501, "b": 21.819, "c": 12.91}, "sites": [["Ba", "8a", 0, 0, 0], ["Ba", "8a", 0, 0, 0.4995], ["Ba", "16b", 0.0005, 0.2479, 0.9996], ["Mn", "16b", 0.0735, 0.3745, 0.2865], ["Mn", "16b", 0.1118, 0.376, 0.7525], ["Sn", "16b", 0.0696, 0.1251, 0.2103], ["Sn", "16b", 0.1132, 0.1245, 0.7498], ["S", "16b", 0.0286, 0.1238, 0.8687], ["S", "16b", 0.0312, 0.3757, 0.6272], ["S", "16b", 0.0452, 0.3743, 0.1086], ["S", "16b", 0.0466, 0.1262, 0.3905], ["S", "16b", 0.1237, 0.041, 0.1298], ["S", "16b", 0.1239, 0.042, 0.6268], ["S", "16b", 0.1229, 0.2086, 0.6296], ["S", "16b", 0.1241, 0.2085, 0.1277]], "relaxed_in": "r²SCAN+rVV10", "before_relaxation": {"source": "a measured one from the Crystallography Open Database", "space_group": "Fdd2", "cell": {"a": 21.449, "b": 21.731, "c": 12.951}, "sites": [["Ba", "8a", 0, 0, 0], ["Ba", "8a", 0, 0, 0.4982], ["Ba", "16b", 0.001, 0.2479, 0.9975], ["Mn", "16b", 0.0745, 0.3746, 0.284], ["Mn", "16b", 0.1109, 0.3759, 0.7517], ["Sn", "16b", 0.0694, 0.125, 0.2095], ["Sn", "16b", 0.1127, 0.1225, 0.7488], ["S", "16b", 0.0289, 0.1233, 0.8676], ["S", "16b", 0.03, 0.3759, 0.6256], ["S", "16b", 0.0445, 0.3747, 0.1045], ["S", "16b", 0.0459, 0.1262, 0.3876], ["S", "16b", 0.1207, 0.0406, 0.1307], ["S", "16b", 0.1205, 0.042, 0.6275], ["S", "16b", 0.1237, 0.2086, 0.631], ["S", "16b", 0.1248, 0.2085, 0.13]]}}, "values": {"formation_energy_eV_per_atom": -1.288, "energy_above_hull_meV_per_atom": 7, "cohesive_energy_eV_per_atom": 4.35, "band_gap_eV": 2.2, "gap_is_direct": false, "least_direct_gap_eV": 2.23, "density_g_per_cm3": 3.85, "volume_Å3_per_atom": 27.04, "magnetic_order": "antiferromagnetic", "kind_of_order_is_decided_in_this_method": true, "net_moment_μB_per_formula_unit": 0.0, "formation_energy_with_spin_orbit_eV_per_atom": -1.286, "band_gap_with_spin_orbit_eV": 2.21, "dimensions_of_bonding": 3, "is_polar": true, "nearest_neighbours_Å": {"Mn–S": 2.37, "Sn–S": 2.38, "Ba–S": 3.23}, "neighbours": {"Ba1, Ba2 and Ba3": "8 S at 3.23 to 3.28 Å", "Mn1 and Mn2": "4 S at 2.37 to 2.46 Å [MnS₄, with angles of 95 to 126°]", "Sn1 and Sn2": "4 S at 2.38 to 2.42 Å [SnS₄ tetrahedron, angles 98 to 122°]", "S1, S2, S3, S4, S5, S6, S7 and S8": "1 Sn at 2.38 to 2.42 Å, 1 Mn at 2.37 to 2.46 Å (Sn–S–Mn 83 to 114°) and 2 Ba at 3.23 to 3.28 Å"}, "shortest_distances_of_other_pairs_Å": {"Mn–Sn": 3.21}, "lowest_mixture_of_other_formulas": [{"formula": "BaSnS3", "space_group": "Pnma", "share_of_atoms": 0.714, "formation_energy_eV_per_atom": -1.373, "structure_is_from": "the Materials Project"}, {"formula": "MnS", "space_group": "F-43m", "share_of_atoms": 0.286, "formation_energy_eV_per_atom": -1.103, "structure_is_from": "the Materials Project"}], "energy_above_that_mixture_meV_per_atom": 7}, "measured": ["Measured at an unlisted temperature: a = 21.449 Å, b = 21.731 Å and c = 12.951 Å (Zeitschrift für Naturforschung B 35, 509, 1980; COD 7221383). The relaxed volume is 0.3% larger. In the measured cell, the relaxed fractional coordinates put every atom within 0.08 Å of its measured place.", "Measured: band gap 1.9 eV (orthorhombic).", "Measured: density 3.828 g/cm³ (orthorhombic, single crystal, X-ray density).", "Measured: density 3.81 g/cm³ (orthorhombic, X-ray density).", "Measured: volume 26.95 Å³/atom (diffraction)."], "notes_on_the_results": {"notes": ["Through its 8 S, each Ba shares edges with 2 Ba, 2 Mn and 2 Sn, and corners with 4 Ba, 4 Mn and 4 Sn. Through its 4 S, each Mn shares edges with 2 Ba and 1 Sn, and corners with 4 Ba and 2 Sn. Through its 4 S, each Sn shares edges with 2 Ba and 1 Mn, and corners with 4 Ba and 2 Mn.", "The formation energy is relative to bcc Ba, antiferromagnetic δ-Mn (lower in r²SCAN+rVV10 than its usual form), grey Sn and orthorhombic S₈.", "The MnS in the mixture lies 13 meV per atom below its usual form, which is in space group Fm-3m (COD 9008675).", "The relaxed crystal is itself among the listed phases, one from the Materials Project, and the Materials Project or the COD lists a sample in its space group.", "The band gap is indirect, from the zone-boundary point k = (0.5, 0.5, 0.5) to Γ. The least direct gap lies at Γ. Here k is in the reciprocal axes of the conventional cell."], "on_the_method": {"known_error": "On compounds with a large volume per atom in our tests, it missed measured formation enthalpies by 0.06 eV per atom and volumes by 1.7% on average. Its competing phases and elements may have used any of our builds. Put on one zero, their energies agreed within 0.13 meV per atom in nine of ten, but about one magnetic run in fifty ended in another state."}}, "run_times": {"relaxation_and_ground_state": ["The learned potential PET-OMat, first guess at the structure, which DFT may not use (56 atoms): 10 s on 4 vCPUs (Intel Xeon).", "r²SCAN+rVV10 single point, 51 runs (spin-polarised): from 14 s (56 atoms, 2×2×2 k-mesh, light settings) to 77 s (56 atoms, 3×3×3 k-mesh) on 16 vCPUs, summing to 26 min.", "r²SCAN+rVV10 relaxation (56 atoms, 9 k-points, spin-polarised, 5 steps): 52 s on 16 vCPUs (AMD EPYC).", "r²SCAN+rVV10 single point with band energies, 3 runs (56 atoms, spin-polarised): from 40 s (4 k-points, bands at 9 k-points) to 2.1 min (3×3×3 k-mesh, bands at 19 k-points) on 16 vCPUs (AMD EPYC), summing to 4.8 min.", "r²SCAN+rVV10+SOC single point with band energies (56 atoms, 4 k-points, bands at 9 k-points): 2.0 min on 16 vCPUs (AMD EPYC).", "Together these used 8.9 vCPU-hours."]}}